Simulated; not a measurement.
{"material": "W(110) on Al-ended Nb₂AlC(0001) (211 MAX structure)", "family": "metal films on conducting carbides and nitrides", "design": {"metal": "W(110)", "substrate": "Nb2AlC(0001):Al"}, "interface": "W(110) on Al-ended Nb₂AlC(0001) (211 MAX structure)", "metal_structure": "bcc", "model": "A clean film on a clean face, at 0 K. It is strained to a common cell with at least six of its atoms to a layer, and never to a smaller one or a multiple of that, even where the two lattices match, so it usually meets the face at many different sites. The work of adhesion is the work to part them, or twice the metal's surface energy if that is less. The contact angle follows from it by the Young–Dupré equation.", "method": "r²SCAN+rVV10 with PAW at 450 eV, in the DFT code. The learned potential PET-MAD searched for the face's reconstruction and the film's placing, and DFT relaxed the lowest that it found, with the ceramic's lower half held and the film's outer layers rigid. There is no dipole correction. Each material's crystal and surface energy, and an insulator's band edges, were calculated once beforehand, and aren't among this design's timed runs.", "check_against_measurements": {"summary": "The work of adhesion was compared with published wetting, mostly read at second hand (Samsonov 1980, Xiao 1996, Nicholas 1998, Frage 2002, and others). Nearly all is of liquid drops, whose works were divided by 0.78, the median ratio of the liquids' measured tensions to the calculated surface energies. Only six pairs on these crystals were scored, too few for a verdict. Changes between Ag, Cu, Co and Ni on TiN were 0.89 J/m² off, against 1.68 for predicting none. The one change of substrate was 2.7 J/m² off, against a single doubtful angle for Co on ZrN, so the least change is supported only for a change of metal. On TiN and TiC, Ag, Cu, Co and Sn came out 0.5 to 1.2 J/m² too high. Pairs that reacted in the laboratory or were disputed were left out, though some are allowed here, such as Co on TiC. The angle was not scored, and the height is unchecked. Those six are all on the rock salt structure. Two that were found later, Cu on Mo₂C and Ag on Ti₂SnC, were missed by 0.1 and 0.2 J/m². The second was calculated to wet fully, so its value is just twice silver's surface energy. The other structures are unchecked, as are films of Sb, Bi and compounds.", "properties": {"work of adhesion": {"bar": "missed, with an error in a change of 1.30 J/m² where at most 0.45 was allowed, on 4 independent changes where 8 were needed", "least_change_taken_as_resolved": "1.5 J/m²"}}}, "warnings": ["This face's ending names its highest atoms, or an ionic crystal's highest cation, which needn't make up its whole outer plane."], "work_of_adhesion_J_per_m2": 4.5, "work_to_part_J_per_m2": 4.5, "work_to_part_before_sides_relax_J_per_m2": 4.95, "work_to_part_by_PET_MAD_J_per_m2": 3.94, "given_back_as_sides_relax_J_per_m2": {"film": 0.08, "ceramic": 0.37}, "contact_angle_degrees": 81, "metal_surface_energy_J_per_m2": 3.91, "ceramic_surface_energy_mean_of_both_faces_J_per_m2": 2.66, "first_layer_above_highest_ceramic_atom_angstrom": 2.17, "first_layer_to_nearest_ceramic_atom": {"W–Nb": {"least_angstrom": 4.5, "mean_angstrom": 4.62, "film_atoms": 6, "film_atoms_near_the_least": 6, "near_means_within_angstrom": 0.35}, "W–C": {"least_angstrom": 5.69, "mean_angstrom": 5.85, "film_atoms": 6, "film_atoms_near_the_least": 6, "near_means_within_angstrom": 0.35}, "W–Al": {"least_angstrom": 2.6, "mean_angstrom": 2.69, "film_atoms": 6, "film_atoms_near_the_least": 6, "near_means_within_angstrom": 0.35}}, "in_the_top_angstrom_of_a_cell_of_the_bare_face": "1 Al", "area_angstrom2": 41.6, "film_principal_strains": [0.0005, -0.0197], "angle_as_laid_between_film_shortest_in_plane_bond_and_face_shortest_repeat_degrees": 19.1, "k_mesh": [5, 3, 1], "crystals": ["Nb₂AlC is indexed in P63/mmc, with a = 3.099 Å, c = 13.924 Å, as DFT relaxed it. It started from the Materials Project's entry mp-996162, which PET-MAD relaxed first."], "structure_relaxed_by_PET_MAD": {"cell_angstrom": [[0.0, 5.368, 0.0], [-7.747, 2.684, 0.0], [0.0, 0.0, 31.679]], "elements": ["Nb", "Nb", "Nb", "Nb", "Nb", "C", "C", "C", "C", "C", "Nb", "Nb", "Nb", "Nb", "Nb", "Al", "Al", "Al", "Al", "Al", "Nb", "Nb", "Nb", "Nb", "Nb", "C", "C", "C", "C", "C", "Nb", "Nb", "Nb", "Nb", "Nb", "Al", "Al", "Al", "Al", "Al", "W", "W", "W", "W", "W", "W", "W", "W", "W", "W", "W", "W", "W", "W", "W", "W", "W", "W", "W", "W", "W", "W", "W", "W"], "positions_angstrom": [[-4.647, 4.475, 5.5], [-6.196, 7.158, 5.5], [-7.746, 4.475, 5.5], [-1.548, 4.475, 5.5], [-3.098, 1.791, 5.5], [-4.647, 2.686, 6.677], [-6.197, 5.369, 6.677], [-7.746, 2.686, 6.677], [-1.548, 2.686, 6.677], [-3.098, 5.369, 6.677], [-3.098, 3.58, 7.939], [-4.648, 6.264, 7.939], [-6.198, 3.58, 7.939], [-7.747, 6.264, 7.939], [-1.549, 0.896, 7.939], [-4.648, 4.473, 10.19], [-6.198, 7.157, 10.19], [0.0, 1.789, 10.19], [-1.55, 4.473, 10.19], [-3.099, 1.789, 10.19], [-3.093, 3.59, 12.451], [-4.63, 6.261, 12.437], [-6.201, 3.573, 12.433], [-0.014, 3.58, 12.446], [-1.555, 0.893, 12.459], [-4.65, 2.704, 13.677], [-6.212, 5.364, 13.643], [-7.754, 8.022, 13.694], [-1.54, 2.714, 13.698], [-3.087, 5.358, 13.734], [-4.684, 4.501, 14.934], [-6.169, 7.123, 14.901], [-7.747, 4.44, 14.91], [-1.544, 4.474, 14.99], [-3.088, 1.834, 14.919], [-3.768, 3.518, 17.274], [-4.168, 6.183, 17.244], [-6.789, 2.911, 17.262], [-6.778, 5.588, 17.234], [-1.54, 1.724, 17.282], [-10.546, 13.385, 19.442], [-10.572, 10.693, 19.5], [-8.039, 11.674, 19.466], [-8.0, 8.984, 19.492], [-13.14, 12.531, 19.367], [-13.187, 15.219, 19.395], [-11.879, 14.304, 21.68], [-11.882, 11.63, 21.689], [-9.29, 12.526, 21.699], [-9.29, 9.839, 21.721], [-6.699, 10.746, 21.678], [-6.696, 8.061, 21.692], [-10.581, 13.418, 23.944], [-10.581, 10.735, 23.944], [-7.998, 11.629, 23.944], [-7.998, 8.946, 23.944], [-13.163, 12.524, 23.944], [-13.163, 15.208, 23.944], [-11.872, 14.313, 26.179], [-11.872, 11.629, 26.179], [-9.29, 12.524, 26.179], [-9.29, 9.84, 26.179], [-6.707, 10.735, 26.179], [-6.707, 8.051, 26.179]]}, "structure_relaxed_by_DFT": {"cell_angstrom": [[0.0, 5.368, 0.0], [-7.747, 2.684, 0.0], [0.0, 0.0, 31.679]], "elements": ["Nb", "Nb", "Nb", "Nb", "Nb", "C", "C", "C", "C", "C", "Nb", "Nb", "Nb", "Nb", "Nb", "Al", "Al", "Al", "Al", "Al", "Nb", "Nb", "Nb", "Nb", "Nb", "C", "C", "C", "C", "C", "Nb", "Nb", "Nb", "Nb", "Nb", "Al", "Al", "Al", "Al", "Al", "W", "W", "W", "W", "W", "W", "W", "W", "W", "W", "W", "W", "W", "W", "W", "W", "W", "W", "W", "W", "W", "W", "W", "W"], "positions_angstrom": [[-4.647, 4.475, 5.5], [-6.196, 7.158, 5.5], [-7.746, 4.475, 5.5], [-1.548, 4.475, 5.5], [-3.098, 1.791, 5.5], [-4.647, 2.686, 6.677], [-6.197, 5.369, 6.677], [-7.746, 2.686, 6.677], [-1.548, 2.686, 6.677], [-3.098, 5.369, 6.677], [-3.098, 3.58, 7.939], [-4.648, 6.264, 7.939], [-6.198, 3.58, 7.939], [-7.747, 6.264, 7.939], [-1.549, 0.896, 7.939], [-4.648, 4.473, 10.19], [-6.198, 7.157, 10.19], [0.0, 1.789, 10.19], [-1.55, 4.473, 10.19], [-3.099, 1.789, 10.19], [-3.09, 3.591, 12.44], [-4.631, 6.258, 12.422], [-6.202, 3.568, 12.42], [-0.005, 3.578, 12.429], [-1.55, 0.893, 12.446], [-4.642, 2.698, 13.653], [-6.217, 5.363, 13.633], [-7.751, 8.015, 13.687], [-1.537, 2.718, 13.684], [-3.081, 5.358, 13.728], [-4.698, 4.498, 14.901], [-6.148, 7.129, 14.885], [-7.751, 4.438, 14.887], [-1.531, 4.471, 14.983], [-3.088, 1.833, 14.894], [-3.88, 3.428, 17.23], [-4.153, 6.114, 17.201], [-6.82, 2.929, 17.222], [-6.771, 5.604, 17.203], [-1.547, 1.76, 17.245], [-10.538, 13.374, 19.414], [-10.578, 10.688, 19.47], [-8.053, 11.685, 19.432], [-8.003, 8.998, 19.461], [-13.14, 12.533, 19.35], [-13.201, 15.213, 19.36], [-11.883, 14.306, 21.635], [-11.887, 11.627, 21.646], [-9.298, 12.53, 21.656], [-9.295, 9.843, 21.675], [-6.707, 10.752, 21.636], [-6.703, 8.065, 21.648], [-10.586, 13.424, 23.903], [-10.586, 10.74, 23.903], [-8.003, 11.634, 23.903], [-8.003, 8.951, 23.903], [-13.168, 12.529, 23.903], [-13.168, 15.213, 23.903], [-11.877, 14.318, 26.138], [-11.877, 11.634, 26.138], [-9.294, 12.529, 26.138], [-9.294, 9.845, 26.138], [-6.712, 10.74, 26.138], [-6.712, 8.056, 26.138]]}, "run_times": ["search of a film's placings with PET-MAD (64 atoms): 61 s on 16 vCPUs (AMD EPYC).", "r²SCAN+rVV10 relaxation of a slab, 5 runs (24 to 64 atoms): 23 to 310 s each on 16 vCPUs (AMD EPYC)."]}